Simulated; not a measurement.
{"material": "VP on Ge(111)", "family": "metallic compounds on silicon and germanium", "design": {"semiconductor": "Ge", "face": "(111)", "contact": "VP"}, "name": "VP on Ge(111)", "semiconductor": "Ge", "semiconductor_face": "(111)", "contact": "VP", "contact_structure": "relaxed from COD 1539250", "contact_space_group": "P6_3/mmc", "spin": "none, so any magnetic order is left out", "terminating_element": null, "segregated_element": null, "method": "Periodic cells of alternating semiconductor and contact, each with two interfaces and its own orientation of the contact, which takes the strain. The learned potential PET-MAD chose each cell's endings and arrangement. Our DFT code then relaxed all but the semiconductor's middle in r²SCAN (PAW, 480 eV). A barrier joins r²SCAN's Fermi level to the bulk's HSE06 band edges through the electrostatic potential in that middle, with spin–orbit coupling in the valence edge. It and the interface energy are means of the cell's two interfaces. The interface energy is against the bulk semiconductor and the strained contact, whose strain energy is the learned potential's, at the chemical potentials given, which are in the middle of any range that is left free, and against the pure element for any added atoms. That with no reservoir has each cell at the potentials that favour it least, of those that the two crystals allow. A relaxation has settled once its forces are under 0.12 eV/Å and the next step promises under 0.03 eV, or once they are under 0.35 eV/Å and two steps have gained under 0.03 eV.", "check_against_measurements": {"summary": "This method failed its comparison with measurements on such contacts. Against published barriers of 12 compound contacts on Si and Ge, half of them sputtered nitrides and most with one reading, it was 0.30 eV off (root mean square). The difference between two contacts was 0.36 eV off, which is worse than the 0.26 eV of predicting none, and had the right sign in only 7 of 18 pairs that differ by 0.2 eV or more. Three of the nitrides, including the worst miss, had an amorphous layer at the interface, which the calculation lacks, but it fails without them too. SiGe and interface energies are unchecked. So these values are this method's, and aren't known to be a real contact's.", "properties": {}}, "known_limit": "In the comparison with measurements, six of the seven contacts on Ge whose electron barriers were calculated under 0.35 eV measure 0.49 to 0.60 eV. So a low calculated electron barrier on Ge, or a high one for holes, is probably not a real contact's.", "notes": ["every interface is clean and at 0 K; the search lets the outer 3 to 4 Å of each crystal mix, which for a reactive metal can take up most or all of the contact, as that may be only 11 Å thick", "the search is short and can miss the lowest arrangement, and the barriers have no image lowering or band bending", "the k-mesh is shifted to leave out the zone's centre, so states at a band's very edge aren't sampled; a negative barrier means that the Fermi level lies in the band, and its size is rough", "VASP supplied the band edges' small steps from the k-mesh to the true extrema, and the spin–orbit shift"], "caution": "Some of these results are doubtful; see the notes after them.", "electron_barrier_eV": 0.79, "hole_barrier_eV": -0.13, "hse06_band_gap_eV": 0.65, "interface_energy_J_per_m2": 1.64, "interface_energy_with_no_reservoir_J_per_m2": 2.46, "values_are": "means over the cells", "cells_without_a_result": 0, "barrier_standard_error_eV": 0.1, "barrier_standard_error_is": "from the 0.14 eV by which such a contact's cells usually scatter", "chemical_potentials_against_the_elements_eV": {"Ge": 0.0, "V": -0.89, "P": -0.89}, "cells": [{"contact_face": "(0001)", "contact_strains_percent": [-2.6, -2.6], "area_angstrom2": 97.6, "formula": "Ge108P48V60", "electron_barrier_eV": 0.79, "hole_barrier_eV": -0.14, "interface_energy_J_per_m2": 1.67, "k_mesh": [4, 4, 1], "largest_force_eV_per_angstrom": 0.033, "relaxation_settled": true, "thickest_mixed_layer_angstrom": 0.0, "contact_atoms": 108, "contact_atoms_over_3.6_angstrom_from_the_semiconductors": 84, "structure_from_the_learned_potential": {"lattice_angstrom": [[-2.007, 10.427, 0.0], [-8.027, -6.951, 0.0], [3.656, -1.731, 38.452]], "species": ["V", "V", "V", "V", "V", "V", "V", "V", "V", "V", "V", "V", "P", "P", "P", "P", "P", "P", "P", "P", "P", "P", "P", "P", "V", "V", "V", "V", "V", "V", "V", "V", "V", "V", "V", "V", "Ge", "Ge", "Ge", "Ge", "Ge", "Ge", "Ge", "Ge", "Ge", "Ge", "Ge", "Ge", "Ge", "Ge", "Ge", "Ge", "Ge", "Ge", "Ge", "Ge", "Ge", "Ge", "Ge", "Ge", "Ge", "Ge", "Ge", "Ge", "Ge", "Ge", "Ge", "Ge", "Ge", "Ge", "Ge", "Ge", "Ge", "Ge", "Ge", "Ge", "Ge", "Ge", "Ge", "Ge", "Ge", "Ge", "Ge", "Ge", "Ge", "Ge", "Ge", "Ge", "Ge", "Ge", "Ge", "Ge", "Ge", "Ge", "Ge", "Ge", "Ge", "Ge", "Ge", "Ge", "Ge", "Ge", "Ge", "Ge", "Ge", "Ge", "Ge", "Ge", "Ge", "Ge", "Ge", "Ge", "Ge", "Ge", "Ge", "Ge", "Ge", "Ge", "Ge", "Ge", "Ge", "Ge", "Ge", "Ge", "Ge", "Ge", "Ge", "Ge", "Ge", "Ge", "Ge", "Ge", "Ge", "Ge", "Ge", "Ge", "Ge", "Ge", "Ge", "Ge", "Ge", "Ge", "Ge", "Ge", "V", "V", "V", "V", "V", "V", "V", "V", "V", "V", "V", "V", "P", "P", "P", "P", "P", "P", "P", "P", "P", "P", "P", "P", "V", "V", "V", "V", "V", "V", "V", "V", "V", "V", "V", "V", "P", "P", "P", "P", "P", "P", "P", "P", "P", "P", "P", "P", "V", "V", "V", "V", "V", "V", "V", "V", "V", "V", "V", "V", "P", "P", "P", "P", "P", "P", "P", "P", "P", "P", "P", "P"], "cartesian_positions_angstrom": [[-8.336, -0.559, -16.091], [-6.3, -2.899, -16.093], [-1.317, 3.458, -16.091], [-2.308, 8.696, -16.078], [-3.306, -2.316, -16.078], [-7.299, -5.808, -16.08], [-2.309, 0.576, -16.078], [-3.339, 5.783, -16.076], [-5.314, 0.031, -16.079], [-6.31, 5.201, -16.064], [-4.336, 2.897, -16.063], [-7.316, 2.34, -16.065], [-6.656, -1.137, -14.517], [-1.655, 5.202, -14.514], [-7.64, -4.061, -14.516], [-4.626, -3.482, -14.47], [-2.663, 2.304, -14.471], [-3.649, 7.521, -14.464], [-8.662, 1.186, -14.472], [-0.621, 0.005, -14.466], [-3.652, -0.567, -14.468], [-7.633, 4.064, -14.426], [-5.668, 1.759, -14.427], [-4.657, 4.614, -14.423], [-6.319, -2.866, -13.03], [-1.281, 3.458, -13.028], [-8.35, -0.59, -13.032], [-3.313, -2.295, -12.945], [-2.316, 8.678, -12.947], [-2.289, 0.574, -12.946], [-3.288, 5.762, -12.941], [-7.305, -5.755, -12.944], [-5.354, -0.002, -12.948], [-6.304, 5.248, -12.857], [-7.354, 2.319, -12.863], [-4.296, 2.868, -12.859], [-7.993, -2.311, -11.173], [-6.019, -4.428, -11.07], [-2.79, 3.979, -11.069], [-7.145, 0.46, -11.076], [-5.049, -1.698, -11.071], [-4.874, 6.491, -11.063], [-9.133, 2.936, -11.069], [-1.962, 6.883, -11.07], [-3.937, 1.01, -11.066], [-0.905, 1.772, -11.065], [-1.964, -1.153, -11.029], [-5.99, 3.481, -11.017], [-4.076, 6.943, -8.712], [-9.996, 3.423, -8.736], [-8.02, -2.316, -7.954], [-3.98, 0.064, -8.721], [-7.922, 0.069, -8.694], [-2.112, 3.53, -8.676], [-6.006, -3.606, -8.676], [-6.014, 3.474, -8.565], [-4.04, -2.305, -7.825], [-1.977, 1.18, -7.82], [-1.996, 8.082, -7.826], [-5.951, 1.174, -7.744], [-4.058, 4.682, -7.741], [-8.046, 4.56, -7.743], [-8.027, -2.317, -5.325], [-2.007, 8.11, -5.325], [-6.02, 1.158, -5.325], [-8.027, 4.634, -5.325], [-2.007, 1.158, -5.325], [-4.013, 4.634, -5.325], [-4.013, -2.317, -5.325], [-6.02, -1.158, -4.506], [-8.027, 2.317, -4.506], [-4.013, 2.317, -4.506], [-6.02, 5.793, -4.506], [-8.027, -4.634, -4.506], [-2.007, 5.793, -4.506], [-2.007, -1.158, -4.506], [-6.02, -1.158, -2.048], [-8.027, 2.317, -2.048], [-4.013, 2.317, -2.048], [-6.02, 5.793, -2.048], [-8.027, -4.634, -2.048], [-2.007, 5.793, -2.048], [-2.007, -1.158, -2.048], [-4.013, 0.0, -1.229], [-6.02, 3.476, -1.229], [-2.007, 3.476, -1.229], [-4.013, 6.951, -1.229], [-6.02, -3.476, -1.229], [-8.027, 0.0, -1.229], [-2.007, 10.427, -1.229], [-4.013, 0.0, 1.229], [-6.02, 3.476, 1.229], [-2.007, 3.476, 1.229], [-4.013, 6.951, 1.229], [-6.02, -3.476, 1.229], [-8.027, 0.0, 1.229], [0.0, 0.0, 1.229], [-2.007, 1.158, 2.048], [-4.013, 4.634, 2.048], [-8.027, -2.317, 2.048], [-2.007, 8.11, 2.048], [-4.013, -2.317, 2.048], [-6.02, 1.158, 2.048], [-8.027, 4.634, 2.048], [-2.007, 1.158, 4.506], [-4.013, 4.634, 4.506], [-8.027, -2.317, 4.506], [-2.007, 8.11, 4.506], [-4.013, -2.317, 4.506], [-6.02, 1.158, 4.506], [-8.027, 4.634, 4.506], [-8.027, -4.634, 5.325], [-2.007, 5.793, 5.325], [-6.02, -1.158, 5.325], [-8.027, 2.317, 5.325], [-2.007, -1.158, 5.325], [-4.013, 2.317, 5.325], [-6.02, 5.793, 5.325], [-6.096, -1.174, 7.743], [-6.005, 5.857, 7.744], [-7.981, -4.685, 7.745], [-2.017, -1.124, 7.822], [-8.0, 2.306, 7.823], [-2.038, 5.772, 7.824], [-6.022, -3.474, 8.565], [-4.123, -0.069, 8.675], [-1.899, 3.422, 8.682], [-4.06, 7.008, 8.717], [-6.034, 3.596, 8.688], [-8.062, -0.06, 8.723], [-4.017, 2.318, 7.944], [-9.971, 3.482, 8.724], [-6.011, -3.469, 11.018], [-1.988, 8.118, 11.031], [-1.997, 0.078, 11.069], [-4.846, 7.504, 11.065], [-8.055, -1.002, 11.066], [-3.061, 5.183, 11.068], [-6.939, 1.712, 11.068], [-9.135, 3.946, 11.067], [-4.844, -0.447, 11.068], [-1.184, 2.978, 11.069], [-5.986, 4.446, 11.071], [-4.0, 2.324, 11.171], [-4.633, -2.306, 12.862], [-7.701, -2.859, 12.863], [-7.698, 5.192, 12.864], [-4.688, 5.768, 12.948], [-6.634, 0.009, 12.948], [-0.68, 1.201, 12.95], [-3.651, 8.711, 12.953], [-1.678, 6.386, 12.95], [-8.676, 2.307, 12.952], [-3.64, 0.6, 13.034], [-2.69, 3.501, 13.033], [-5.675, 2.877, 13.033], [-6.326, -1.75, 14.431], [-6.369, 6.375, 14.431], [-7.339, -4.601, 14.432], [-3.347, 6.957, 14.472], [-8.34, 0.576, 14.471], [-3.33, -1.175, 14.478], [-2.323, 9.868, 14.473], [-1.307, 4.657, 14.477], [-7.368, 3.495, 14.478], [-2.314, 1.76, 14.522], [-5.337, 1.147, 14.521], [-4.357, 4.073, 14.522], [-4.679, -2.327, 16.071], [-7.661, -2.884, 16.069], [-7.692, 5.239, 16.071], [-6.681, -0.02, 16.084], [-4.697, 5.821, 16.086], [-1.66, 6.386, 16.084], [-0.631, 1.18, 16.083], [-3.666, 8.693, 16.084], [-8.688, 2.326, 16.084], [-2.654, 3.504, 16.097], [-3.661, 0.57, 16.097], [-5.696, 2.909, 16.098], [-7.017, 1.734, 17.646], [-6.008, -3.467, 17.658], [-9.009, 4.065, 17.65], [-1.996, 8.12, 17.648], [-3.007, 5.237, 17.647], [-8.018, -1.157, 17.65], [-0.98, 2.913, 17.644], [-1.982, 0.01, 17.643], [-5.012, 7.547, 17.655], [-6.02, 4.652, 17.653], [-4.002, 2.328, 17.64], [-5.006, -0.585, 17.648], [-8.684, 2.324, 19.228], [-7.683, -2.889, 19.234], [-0.656, 1.17, 19.223], [-3.666, 8.704, 19.23], [-4.672, 5.805, 19.235], [-1.66, 6.382, 19.228], [-2.661, 3.487, 19.216], [-3.664, 0.588, 19.217], [-4.674, -2.308, 19.241], [-7.685, 5.221, 19.24], [-5.673, 2.902, 19.222], [-6.678, 0.003, 19.228], [-8.349, 0.587, 20.809], [-7.359, -4.632, 20.814], [-2.326, 9.865, 20.807], [-3.327, 6.972, 20.811], [-4.326, 4.056, 20.804], [-1.336, 4.642, 20.807], [-2.33, 1.749, 20.799], [-3.332, -1.135, 20.81], [-6.344, 6.379, 20.818], [-7.338, 3.471, 20.81], [-5.333, 1.161, 20.802], [-6.357, -1.73, 20.816]]}, "structure_relaxed_in_r2scan": {"lattice_angstrom": [[-2.007, 10.427, 0.0], [-8.027, -6.951, 0.0], [3.656, -1.737, 38.593]], "species": ["V", "V", "V", "V", "V", "V", "V", "V", "V", "V", "V", "V", "P", "P", "P", "P", "P", "P", "P", "P", "P", "P", "P", "P", "V", "V", "V", "V", "V", "V", "V", "V", "V", "V", "V", "V", "Ge", "Ge", "Ge", "Ge", "Ge", "Ge", "Ge", "Ge", "Ge", "Ge", "Ge", "Ge", "Ge", "Ge", "Ge", "Ge", "Ge", "Ge", "Ge", "Ge", "Ge", "Ge", "Ge", "Ge", "Ge", "Ge", "Ge", "Ge", "Ge", "Ge", "Ge", "Ge", "Ge", "Ge", "Ge", "Ge", "Ge", "Ge", "Ge", "Ge", "Ge", "Ge", "Ge", "Ge", "Ge", "Ge", "Ge", "Ge", "Ge", "Ge", "Ge", "Ge", "Ge", "Ge", "Ge", "Ge", "Ge", "Ge", "Ge", "Ge", "Ge", "Ge", "Ge", "Ge", "Ge", "Ge", "Ge", "Ge", "Ge", "Ge", "Ge", "Ge", "Ge", "Ge", "Ge", "Ge", "Ge", "Ge", "Ge", "Ge", "Ge", "Ge", "Ge", "Ge", "Ge", "Ge", "Ge", "Ge", "Ge", "Ge", "Ge", "Ge", "Ge", "Ge", "Ge", "Ge", "Ge", "Ge", "Ge", "Ge", "Ge", "Ge", "Ge", "Ge", "Ge", "Ge", "Ge", "Ge", "V", "V", "V", "V", "V", "V", "V", "V", "V", "V", "V", "V", "P", "P", "P", "P", "P", "P", "P", "P", "P", "P", "P", "P", "V", "V", "V", "V", "V", "V", "V", "V", "V", "V", "V", "V", "P", "P", "P", "P", "P", "P", "P", "P", "P", "P", "P", "P", "V", "V", "V", "V", "V", "V", "V", "V", "V", "V", "V", "V", "P", "P", "P", "P", "P", "P", "P", "P", "P", "P", "P", "P"], "cartesian_positions_angstrom": [[-8.329, -0.556, -16.165], [-6.296, -2.899, -16.167], [-1.318, 3.464, -16.164], [-2.306, 8.698, -16.142], [-3.301, -2.311, -16.14], [-7.298, -5.807, -16.147], [-2.305, 0.58, -16.142], [-3.334, 5.788, -16.141], [-5.309, 0.033, -16.145], [-6.308, 5.204, -16.122], [-4.331, 2.901, -16.12], [-7.314, 2.34, -16.124], [-6.647, -1.14, -14.581], [-1.651, 5.211, -14.576], [-7.646, -4.061, -14.58], [-4.623, -3.476, -14.521], [-2.66, 2.308, -14.52], [-3.646, 7.522, -14.512], [-8.662, 1.186, -14.525], [-0.618, 0.008, -14.52], [-3.651, -0.561, -14.518], [-7.63, 4.061, -14.474], [-5.665, 1.766, -14.475], [-4.661, 4.617, -14.469], [-6.337, -2.875, -13.112], [-1.275, 3.48, -13.105], [-8.331, -0.599, -13.114], [-3.317, -2.285, -13.005], [-2.312, 8.68, -13.006], [-2.28, 0.583, -13.005], [-3.273, 5.754, -13.009], [-7.307, -5.738, -13.014], [-5.364, -0.003, -13.019], [-6.311, 5.26, -12.914], [-7.358, 2.306, -12.919], [-4.286, 2.872, -12.913], [-8.002, -2.303, -11.153], [-6.005, -4.393, -11.076], [-2.77, 3.92, -11.072], [-7.179, 0.438, -11.081], [-5.128, -1.685, -11.067], [-4.822, 6.527, -11.077], [-9.191, 2.965, -11.073], [-1.946, 6.819, -11.061], [-3.918, 0.928, -11.073], [-0.86, 1.815, -11.052], [-1.95, -1.155, -11.007], [-5.999, 3.482, -11.039], [-4.08, 6.948, -8.681], [-9.986, 3.416, -8.687], [-8.014, -2.318, -7.936], [-3.972, 0.07, -8.677], [-7.929, 0.063, -8.677], [-2.097, 3.525, -8.661], [-6.004, -3.594, -8.668], [-6.011, 3.478, -8.572], [-4.044, -2.296, -7.815], [-1.958, 1.184, -7.807], [-1.997, 8.066, -7.811], [-5.964, 1.177, -7.745], [-4.045, 4.672, -7.743], [-8.03, 4.577, -7.742], [-8.027, -2.317, -5.325], [-2.007, 8.11, -5.325], [-6.02, 1.158, -5.325], [-8.027, 4.634, -5.325], [-2.007, 1.158, -5.325], [-4.013, 4.634, -5.325], [-4.013, -2.317, -5.325], [-6.02, -1.158, -4.506], [-8.027, 2.317, -4.506], [-4.013, 2.317, -4.506], [-6.02, 5.793, -4.506], [-8.027, -4.634, -4.506], [-2.007, 5.793, -4.506], [-2.007, -1.158, -4.506], [-6.02, -1.158, -2.048], [-8.027, 2.317, -2.048], [-4.013, 2.317, -2.048], [-6.02, 5.793, -2.048], [-8.027, -4.634, -2.048], [-2.007, 5.793, -2.048], [-2.007, -1.158, -2.048], [-4.013, 0.0, -1.229], [-6.02, 3.476, -1.229], [-2.007, 3.476, -1.229], [-4.013, 6.951, -1.229], [-6.02, -3.476, -1.229], [-8.027, 0.0, -1.229], [-2.007, 10.427, -1.229], [-4.013, 0.0, 1.229], [-6.02, 3.476, 1.229], [-2.007, 3.476, 1.229], [-4.013, 6.951, 1.229], [-6.02, -3.476, 1.229], [-8.027, 0.0, 1.229], [0.0, 0.0, 1.229], [-2.007, 1.158, 2.048], [-4.013, 4.634, 2.048], [-8.027, -2.317, 2.048], [-2.007, 8.11, 2.048], [-4.013, -2.317, 2.048], [-6.02, 1.158, 2.048], [-8.027, 4.634, 2.048], [-2.007, 1.158, 4.506], [-4.013, 4.634, 4.506], [-8.027, -2.317, 4.506], [-2.007, 8.11, 4.506], [-4.013, -2.317, 4.506], [-6.02, 1.158, 4.506], [-8.027, 4.634, 4.506], [-8.027, -4.634, 5.325], [-2.007, 5.793, 5.325], [-6.02, -1.158, 5.325], [-8.027, 2.317, 5.325], [-2.007, -1.158, 5.325], [-4.013, 2.317, 5.325], [-6.02, 5.793, 5.325], [-6.066, -1.174, 7.74], [-6.005, 5.851, 7.738], [-7.981, -4.671, 7.74], [-2.004, -1.109, 7.806], [-7.984, 2.302, 7.81], [-2.042, 5.771, 7.809], [-6.014, -3.475, 8.567], [-4.1, -0.06, 8.666], [-1.897, 3.43, 8.66], [-4.05, 7.018, 8.675], [-6.022, 3.593, 8.663], [-8.054, -0.063, 8.673], [-4.01, 2.323, 7.935], [-9.955, 3.48, 8.684], [-6.004, -3.473, 11.031], [-2.012, 8.12, 10.995], [-2.014, 0.147, 11.046], [-4.804, 7.469, 11.065], [-8.077, -0.918, 11.065], [-3.105, 5.138, 11.047], [-6.868, 1.696, 11.055], [-9.175, 3.915, 11.069], [-4.812, -0.433, 11.071], [-1.199, 3.032, 11.066], [-5.988, 4.401, 11.067], [-3.993, 2.32, 11.144], [-4.634, -2.296, 12.905], [-7.71, -2.862, 12.904], [-7.688, 5.177, 12.904], [-4.686, 5.747, 13.004], [-6.628, 0.013, 13.005], [-0.693, 1.208, 13.0], [-3.659, 8.711, 12.993], [-1.688, 6.378, 12.995], [-8.675, 2.296, 12.994], [-3.66, 0.611, 13.1], [-2.691, 3.481, 13.098], [-5.655, 2.885, 13.101], [-6.327, -1.755, 14.462], [-6.369, 6.377, 14.462], [-7.331, -4.606, 14.458], [-3.348, 6.955, 14.507], [-8.34, 0.572, 14.505], [-3.33, -1.175, 14.511], [-2.326, 9.866, 14.501], [-1.307, 4.655, 14.511], [-7.369, 3.486, 14.51], [-2.315, 1.75, 14.566], [-5.344, 1.15, 14.568], [-4.347, 4.071, 14.57], [-4.678, -2.329, 16.111], [-7.66, -2.889, 16.108], [-7.691, 5.234, 16.11], [-6.683, -0.022, 16.132], [-4.694, 5.819, 16.135], [-1.661, 6.384, 16.13], [-0.63, 1.174, 16.129], [-3.666, 8.691, 16.13], [-8.69, 2.321, 16.128], [-2.648, 3.498, 16.153], [-3.663, 0.565, 16.152], [-5.696, 2.91, 16.155], [-7.019, 1.73, 17.701], [-6.008, -3.471, 17.709], [-9.01, 4.062, 17.703], [-1.995, 8.116, 17.703], [-3.003, 5.233, 17.702], [-8.016, -1.163, 17.703], [-0.975, 2.908, 17.699], [-1.98, 0.007, 17.697], [-5.01, 7.544, 17.708], [-6.02, 4.65, 17.708], [-3.999, 2.324, 17.696], [-5.005, -0.59, 17.703], [-8.684, 2.321, 19.291], [-7.681, -2.893, 19.294], [-0.655, 1.167, 19.287], [-3.664, 8.702, 19.291], [-4.67, 5.803, 19.294], [-1.658, 6.379, 19.29], [-2.657, 3.483, 19.284], [-3.663, 0.585, 19.284], [-4.673, -2.311, 19.297], [-7.685, 5.218, 19.297], [-5.672, 2.898, 19.287], [-6.678, -0.002, 19.29], [-8.348, 0.585, 20.878], [-7.36, -4.634, 20.882], [-2.326, 9.864, 20.878], [-3.324, 6.97, 20.879], [-4.322, 4.051, 20.873], [-1.332, 4.639, 20.877], [-2.328, 1.746, 20.872], [-3.331, -1.137, 20.877], [-6.344, 6.376, 20.884], [-7.339, 3.468, 20.879], [-5.333, 1.157, 20.872], [-6.356, -1.733, 20.883]]}}, {"contact_face": "(0001)", "contact_strains_percent": [-3.6, -3.6], "area_angstrom2": 55.8, "formula": "Ge61P29V35", "electron_barrier_eV": 0.78, "hole_barrier_eV": -0.12, "interface_energy_J_per_m2": 1.62, "k_mesh": [4, 4, 1], "largest_force_eV_per_angstrom": 0.086, "relaxation_settled": true, "thickest_mixed_layer_angstrom": 0.0, "contact_atoms": 64, "contact_atoms_over_3.6_angstrom_from_the_semiconductors": 49, "structure_from_the_learned_potential": {"lattice_angstrom": [[8.027, 0.0, 0.0], [-4.013, 6.951, 0.0], [-4.449, 0.793, 38.559]], "species": ["V", "V", "V", "V", "V", "V", "V", "P", "P", "P", "P", "P", "P", "P", "V", "V", "V", "V", "V", "V", "V", "P", "Ge", "Ge", "Ge", "Ge", "Ge", "Ge", "Ge", "Ge", "Ge", "Ge", "Ge", "Ge", "Ge", "Ge", "Ge", "Ge", "Ge", "Ge", "Ge", "Ge", "Ge", "Ge", "Ge", "Ge", "Ge", "Ge", "Ge", "Ge", "Ge", "Ge", "Ge", "Ge", "Ge", "Ge", "Ge", "Ge", "Ge", "Ge", "Ge", "Ge", "Ge", "Ge", "Ge", "Ge", "Ge", "Ge", "Ge", "Ge", "Ge", "Ge", "Ge", "Ge", "Ge", "Ge", "Ge", "Ge", "Ge", "Ge", "Ge", "Ge", "Ge", "V", "V", "V", "V", "V", "V", "V", "P", "P", "P", "P", "P", "P", "P", "V", "V", "V", "V", "V", "V", "V", "P", "P", "P", "P", "P", "P", "P", "V", "V", "V", "V", "V", "V", "V", "P", "P", "P", "P", "P", "P", "P"], "cartesian_positions_angstrom": [[4.157, 2.37, -16.084], [6.453, 0.386, -16.084], [-1.002, 3.349, -16.085], [1.873, 4.354, -16.084], [4.728, 5.342, -16.077], [1.293, 1.367, -16.077], [-0.437, 6.342, -16.079], [1.29, 6.023, -14.479], [3.02, 1.058, -14.461], [-1.581, 4.991, -14.471], [0.735, 3.026, -14.471], [3.593, 4.014, -14.457], [5.862, 2.038, -14.456], [0.14, 0.046, -14.448], [1.875, 4.386, -12.959], [-0.979, 3.332, -12.947], [-0.47, 6.334, -12.948], [6.431, 0.394, -12.92], [4.146, 2.371, -12.865], [1.321, 1.352, -12.896], [4.758, 5.339, -12.883], [-2.144, 6.636, -11.296], [0.163, 4.676, -11.088], [4.658, 0.618, -11.03], [3.006, 5.788, -11.032], [2.366, 2.859, -11.019], [-0.344, 1.672, -11.017], [5.435, 3.573, -11.015], [7.947, 0.068, -8.843], [0.024, 4.648, -7.995], [4.101, 0.103, -8.64], [2.077, 3.356, -8.594], [5.91, 3.537, -8.586], [1.988, 1.067, -7.786], [3.959, 4.722, -7.757], [6.056, 1.217, -7.742], [2.007, 1.158, -5.325], [0.0, 4.634, -5.325], [6.02, 1.158, -5.325], [4.013, 4.634, -5.325], [4.013, 2.317, -4.506], [2.007, 5.793, -4.506], [0.0, 2.317, -4.506], [-2.007, 5.793, -4.506], [4.013, 2.317, -2.048], [2.007, 5.793, -2.048], [0.0, 2.317, -2.048], [-2.007, 5.793, -2.048], [-2.007, 3.476, -1.229], [-4.013, 6.951, -1.229], [2.007, 3.476, -1.229], [0.0, 6.951, -1.229], [6.02, 3.476, 1.229], [4.013, 6.951, 1.229], [2.007, 3.476, 1.229], [0.0, 6.951, 1.229], [0.0, 4.634, 2.048], [2.007, 1.158, 2.048], [4.013, 4.634, 2.048], [6.02, 1.158, 2.048], [0.0, 4.634, 4.506], [2.007, 1.158, 4.506], [4.013, 4.634, 4.506], [6.02, 1.158, 4.506], [2.007, 5.793, 5.325], [4.013, 2.317, 5.325], [-2.007, 5.793, 5.325], [0.0, 2.317, 5.325], [-1.954, 5.739, 7.762], [-0.077, 2.295, 7.762], [4.027, 2.392, 7.761], [1.924, 3.385, 8.607], [3.969, 0.114, 8.611], [0.115, -0.023, 8.606], [2.003, 5.794, 7.964], [6.014, 3.475, 8.888], [1.53, 2.936, 11.032], [3.772, 0.703, 11.032], [-3.302, 6.818, 11.029], [6.484, 1.843, 11.039], [4.358, 3.908, 11.038], [-0.815, 4.718, 11.039], [2.004, 5.804, 11.105], [2.003, 1.171, 12.879], [-0.272, 3.13, 12.936], [4.84, 2.166, 12.937], [-2.568, 5.172, 12.937], [0.28, 6.115, 12.984], [7.145, 0.195, 12.98], [2.601, 4.158, 12.983], [-2.01, 3.489, 14.474], [0.298, 1.5, 14.487], [5.428, 0.519, 14.5], [3.14, 2.483, 14.487], [0.858, 4.464, 14.5], [-1.442, 6.483, 14.488], [3.738, 5.486, 14.5], [2.582, 4.147, 16.114], [7.164, 0.187, 16.114], [0.275, 6.136, 16.114], [4.865, 2.172, 16.113], [-2.578, 5.146, 16.113], [-0.294, 3.152, 16.113], [2.001, 1.173, 16.115], [4.299, 3.824, 17.697], [-0.863, 4.811, 17.696], [-3.157, 6.799, 17.698], [6.587, 1.835, 17.696], [2.004, 5.807, 17.69], [3.723, 0.843, 17.696], [1.43, 2.829, 17.698], [-2.583, 5.146, 19.297], [0.284, 6.137, 19.291], [2.003, 1.173, 19.294], [-0.291, 3.158, 19.295], [7.161, 0.179, 19.294], [4.87, 2.165, 19.294], [2.578, 4.153, 19.294], [3.723, 5.477, 20.897], [-1.434, 6.471, 20.892], [0.282, 1.502, 20.892], [-2.012, 3.488, 20.892], [5.44, 0.508, 20.891], [3.153, 2.495, 20.89], [0.858, 4.484, 20.89]]}, "structure_relaxed_in_r2scan": {"lattice_angstrom": [[8.027, 0.0, 0.0], [-4.013, 6.951, 0.0], [-4.44, 0.747, 38.724]], "species": ["V", "V", "V", "V", "V", "V", "V", "P", "P", "P", "P", "P", "P", "P", "V", "V", "V", "V", "V", "V", "V", "P", "Ge", "Ge", "Ge", "Ge", "Ge", "Ge", "Ge", "Ge", "Ge", "Ge", "Ge", "Ge", "Ge", "Ge", "Ge", "Ge", "Ge", "Ge", "Ge", "Ge", "Ge", "Ge", "Ge", "Ge", "Ge", "Ge", "Ge", "Ge", "Ge", "Ge", "Ge", "Ge", "Ge", "Ge", "Ge", "Ge", "Ge", "Ge", "Ge", "Ge", "Ge", "Ge", "Ge", "Ge", "Ge", "Ge", "Ge", "Ge", "Ge", "Ge", "Ge", "Ge", "Ge", "Ge", "Ge", "Ge", "Ge", "Ge", "Ge", "Ge", "Ge", "V", "V", "V", "V", "V", "V", "V", "P", "P", "P", "P", "P", "P", "P", "V", "V", "V", "V", "V", "V", "V", "P", "P", "P", "P", "P", "P", "P", "V", "V", "V", "V", "V", "V", "V", "P", "P", "P", "P", "P", "P", "P"], "cartesian_positions_angstrom": [[4.154, 2.413, -16.178], [6.446, 0.422, -16.176], [-0.999, 3.386, -16.182], [1.87, 4.4, -16.177], [4.723, 5.385, -16.175], [1.291, 1.413, -16.178], [-0.437, 6.389, -16.181], [1.275, 6.072, -14.558], [3.008, 1.104, -14.543], [-1.591, 5.031, -14.572], [0.748, 3.063, -14.556], [3.593, 4.055, -14.538], [5.849, 2.076, -14.544], [0.129, 0.091, -14.533], [1.888, 4.446, -13.05], [-0.974, 3.376, -13.078], [-0.49, 6.367, -13.062], [6.42, 0.451, -12.998], [4.14, 2.414, -12.942], [1.317, 1.385, -12.976], [4.766, 5.397, -12.987], [-2.171, 6.618, -11.303], [0.139, 4.701, -11.146], [4.587, 0.568, -11.075], [3.071, 5.95, -11.04], [2.357, 2.968, -11.061], [-0.278, 1.736, -11.02], [5.551, 3.434, -11.045], [7.936, 0.007, -8.743], [0.049, 4.638, -7.938], [4.097, 0.079, -8.65], [2.076, 3.354, -8.617], [5.955, 3.526, -8.589], [1.987, 1.062, -7.8], [3.976, 4.676, -7.751], [6.039, 1.216, -7.737], [2.007, 1.158, -5.325], [0.0, 4.634, -5.325], [6.02, 1.158, -5.325], [4.013, 4.634, -5.325], [4.013, 2.317, -4.506], [2.007, 5.793, -4.506], [0.0, 2.317, -4.506], [-2.007, 5.793, -4.506], [4.013, 2.317, -2.048], [2.007, 5.793, -2.048], [0.0, 2.317, -2.048], [-2.007, 5.793, -2.048], [-2.007, 3.476, -1.229], [-4.013, 6.951, -1.229], [2.007, 3.476, -1.229], [0.0, 6.951, -1.229], [6.02, 3.476, 1.229], [4.013, 6.951, 1.229], [2.007, 3.476, 1.229], [0.0, 6.951, 1.229], [0.0, 4.634, 2.048], [2.007, 1.158, 2.048], [4.013, 4.634, 2.048], [6.02, 1.158, 2.048], [0.0, 4.634, 4.506], [2.007, 1.158, 4.506], [4.013, 4.634, 4.506], [6.02, 1.158, 4.506], [2.007, 5.793, 5.325], [4.013, 2.317, 5.325], [-2.007, 5.793, 5.325], [0.0, 2.317, 5.325], [-1.976, 5.77, 7.75], [-0.093, 2.305, 7.758], [4.0, 2.394, 7.756], [1.898, 3.401, 8.623], [3.949, 0.122, 8.616], [0.095, -0.01, 8.624], [1.985, 5.805, 7.967], [5.985, 3.51, 8.777], [1.518, 2.957, 11.068], [3.762, 0.654, 11.054], [-3.286, 6.832, 11.07], [6.48, 1.813, 11.033], [4.418, 3.896, 11.036], [-0.841, 4.696, 11.026], [2.019, 5.84, 11.165], [2.008, 1.172, 12.94], [-0.279, 3.131, 12.995], [4.852, 2.151, 12.997], [-2.57, 5.156, 13.006], [0.285, 6.115, 13.061], [7.168, 0.181, 13.079], [2.607, 4.164, 13.05], [-2.001, 3.485, 14.531], [0.313, 1.508, 14.539], [5.438, 0.516, 14.556], [3.152, 2.483, 14.533], [0.87, 4.459, 14.55], [-1.435, 6.483, 14.537], [3.75, 5.478, 14.562], [2.589, 4.139, 16.178], [7.174, 0.186, 16.179], [0.285, 6.13, 16.176], [4.874, 2.167, 16.174], [-2.568, 5.144, 16.177], [-0.283, 3.15, 16.175], [2.013, 1.169, 16.175], [4.304, 3.819, 17.761], [-0.857, 4.807, 17.761], [-3.15, 6.796, 17.761], [6.594, 1.833, 17.761], [2.01, 5.801, 17.755], [3.729, 0.837, 17.761], [1.436, 2.823, 17.764], [-2.578, 5.143, 19.361], [0.29, 6.136, 19.36], [2.009, 1.17, 19.358], [-0.284, 3.156, 19.362], [7.168, 0.175, 19.36], [4.877, 2.16, 19.36], [2.584, 4.148, 19.361], [3.73, 5.473, 20.965], [-1.43, 6.468, 20.959], [0.289, 1.502, 20.958], [-2.004, 3.489, 20.958], [5.447, 0.507, 20.957], [3.16, 2.49, 20.96], [0.865, 4.48, 20.962]]}}], "notes_on_the_results": {"notes": ["at hole barriers under 0.02 eV the Fermi level is inside r²SCAN's own valence band, whose holes may hold the barrier up", "the search could add or remove atoms at the chemical potentials given, as if from a reservoir, and the interface energy includes what that gained; had the two crystals been their only source, with pure elements left over, the same cells would give 2.46 J/m², or less if those elements reacted in turn"]}, "run_times": ["structure search with the learned potential PET-MAD, 2 runs (125 to 216 atoms): 561 to 771 s each on 16 vCPUs (Intel Xeon).", "r²SCAN relaxation in our DFT code (216 atoms): 504 s on 60 vCPUs (Intel Xeon).", "r²SCAN single point in our DFT code (216 atoms): 972 s on 60 vCPUs (AMD EPYC).", "r²SCAN relaxation in our DFT code (125 atoms): 145 s on 16 vCPUs (AMD EPYC).", "r²SCAN single point in our DFT code (125 atoms): 129 s on 16 vCPUs (AMD EPYC)."]}